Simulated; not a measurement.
{"formula": "Sc2HfIr", "space_group": "Cmcm", "property": "electric field gradients and quadrupole couplings", "method": {"name": "r²SCAN", "program": "dft", "known_error": "These runs use's own PAW data, which differ from the ground state's."}, "notes": ["The gradients are for atoms at rest. Vzz is the tensor's principal value of largest size. A coupling is the size of eQVzz/h, for the isotope's tabulated quadrupole moment Q (Stone, IAEA, INDC(NDS)-0833, 2021).", "Spin–orbit coupling is left out, which can move the gradients at and beside Hf and Ir. In our tests it moved some heavy elements' by next to nothing, and Bi's in Bi₂Se₃ by over half."], "caution": "Some of these results are doubtful; see the notes after them.", "structure": {"cell": {"a": 3.44, "b": 11.072, "c": 8.804}, "sites": [["Sc", "8f", 0, 0.1356, 0.0644], ["Hf", "4c", 0, 0.4375, 0.25], ["Ir", "4c", 0, 0.7556, 0.25]], "relaxed_in": "r²SCAN", "starting_structure": "a calculated one from the Alexandria database"}, "values": {"sites": {"Sc": {"Vzz_1e21_V_per_m2": -2.65, "asymmetry": 0.65, "isotope": "45Sc", "quadrupole_coupling_size_MHz": 14.1, "highest_NQR_line_MHz": 2.88}, "Hf": {"Vzz_1e21_V_per_m2": -22.4, "asymmetry": 0.85, "isotope": "177Hf", "quadrupole_coupling_size_MHz": 1823, "highest_NQR_line_MHz": 360}, "Ir": {"Vzz_1e21_V_per_m2": 33.4, "asymmetry": 0.19, "Vzz_axis": "along a", "isotope": "191Ir", "quadrupole_coupling_size_MHz": 660, "highest_NQR_line_MHz": 332}}}, "ground_state": {"method": "r²SCAN", "program": "dft", "energy_above_hull_meV_per_atom": 109, "magnetic_order": "none"}, "notes_on_the_results": {"notes": ["By Löwdin's projections in the DFT code, Ir's d orbitals hold 8.09 electrons, and dxy + dx²−y² − (dxz + dyz)/2 − dz² is −0.01, with z along the axis of Vzz. These counts move charge from anions to cations, so they compare only between sites with like neighbours, and to about 0.03 electron. A positive imbalance makes Vzz more positive, but uneven p orbitals, which aren't counted, often outweigh it.", "The gradient at Ir is less sure than the known error says.", "At Sc and Hf, a coarser mesh of k-points may change the gradient by up to a quarter, or by 0.04 × 10²¹ V/m² where it is small.", "Where the asymmetry is near 1, Vzz's sign and axis say little."]}, "run_times": {"this_property": ["r²SCAN single point with electric field gradients (8 atoms, 2,304 k-points): 3.7 min on 4 vCPUs (Intel Xeon).", "r²SCAN single point with electric field gradients on a coarser k-mesh as a check (8 atoms, 1,176 k-points): 2.5 min on 4 vCPUs (Intel Xeon).", "r²SCAN single point (8 atoms, 576 k-points): 58 s on 4 vCPUs (Intel Xeon).", "Together these used 29 vCPU-minutes."]}}